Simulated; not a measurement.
{"series": "Responses to fields and strains: Hf0.5Zr0.5O2 with n Ti on cation sites, in a cell of 32 formula units, as a (001) film at +2% strain", "what_changes": "the number n", "about": "These values are gathered from the members' own records, and the series may have further members that aren't given here. A pair of members is compared in the methods that have both. The methods disagree on it if two put it in opposite orders, each by more than any stated margin, and it's otherwise too close to tell if one is within that margin. Signs are counted likewise. A percentage is null where the mean size is within the margin. Agreement between methods doesn't show that they're right.", "quantities": [{"quantity": "the polar phase's static permittivity normal to the film", "methods_and_checks": ["DFT, for one domain at 0 K, from structures that the learned potential PET-MAD proposed. Each functional has its own relaxations. Against measurements, the static permittivity of stress-free cells in r²SCAN+rVV10 had errors of −31 to +145% (8 values) in HfO2 and its alloys and −11 to +27% (6 values) in ZrO2 and its alloys."], "members": [{"member": "n = 0 (Hf16Zr16O64)", "r²SCAN+rVV10": 25.7, "r²SCAN": 26.9, "PBEsol": 26.7, "LDA": 24.6}, {"member": "n = 2 (Hf15Zr15Ti2O64)", "r²SCAN+rVV10": 28.6, "r²SCAN": 30.6, "PBEsol": 29.7, "LDA": 27.6}, {"member": "n = 4 (Hf14Zr14Ti4O64)", "r²SCAN+rVV10": 39.2, "PBEsol": 37.9, "LDA": 30.8}], "agreement": {"margin": 0.3, "all methods": {"on_each_member's_sign": {"agree": 3, "disagree": 0}, "on_each_pair's_order": {"agree": 3, "disagree": 0}}, "PBEsol against r²SCAN+rVV10": {"on_each_member's_sign": {"agree": 3, "disagree": 0}, "on_each_pair's_order": {"agree": 3, "disagree": 0}, "mean_difference": 0.267, "mean_absolute_difference_as_percent_of_the_mean_size": 3.6, "mean_absolute_difference_in_changes_between_members_as_percent_of_their_mean_size": 17.8}, "LDA against r²SCAN+rVV10": {"on_each_member's_sign": {"agree": 3, "disagree": 0}, "on_each_pair's_order": {"agree": 3, "disagree": 0}, "mean_difference": -3.5, "mean_absolute_difference_as_percent_of_the_mean_size": 11.2, "mean_absolute_difference_in_changes_between_members_as_percent_of_their_mean_size": 54.8}, "r²SCAN against r²SCAN+rVV10": {"on_each_member's_sign": {"agree": 2, "disagree": 0}, "on_each_pair's_order": {"agree": 1, "disagree": 0}, "mean_difference": 1.6, "mean_absolute_difference_as_percent_of_the_mean_size": 5.9, "mean_absolute_difference_in_changes_between_members_as_percent_of_their_mean_size": 27.6}}}, {"quantity": "the polar phase's e33, in C/m²", "methods_and_checks": ["DFT, for one domain at 0 K, from structures that the learned potential PET-MAD proposed. Each functional has its own relaxations. Signs are for an axis along the polarisation, as counted from the fluorite structure. This quantity wasn't checked against measurements in HfO2 or ZrO2."], "members": [{"member": "n = 0 (Hf16Zr16O64)", "r²SCAN+rVV10": -2.15, "r²SCAN": -2.11, "PBEsol": -2.08, "LDA": -2.17}, {"member": "n = 2 (Hf15Zr15Ti2O64)", "r²SCAN+rVV10": -2.26, "r²SCAN": -2.31, "PBEsol": -2.15, "LDA": -2.47}, {"member": "n = 4 (Hf14Zr14Ti4O64)", "r²SCAN+rVV10": -3.52, "PBEsol": -2.96, "LDA": -2.64}], "agreement": {"margin": 0.015, "all methods": {"on_each_member's_sign": {"agree": 3, "disagree": 0}, "on_each_pair's_order": {"agree": 3, "disagree": 0}}, "PBEsol against r²SCAN+rVV10": {"on_each_member's_sign": {"agree": 3, "disagree": 0}, "on_each_pair's_order": {"agree": 3, "disagree": 0}, "mean_difference": 0.247, "mean_absolute_difference_as_percent_of_the_mean_size": 9.3, "mean_absolute_difference_in_changes_between_members_as_percent_of_their_mean_size": 35.8}, "LDA against r²SCAN+rVV10": {"on_each_member's_sign": {"agree": 3, "disagree": 0}, "on_each_pair's_order": {"agree": 3, "disagree": 0}, "mean_difference": 0.217, "mean_absolute_difference_as_percent_of_the_mean_size": 14.0, "mean_absolute_difference_in_changes_between_members_as_percent_of_their_mean_size": 79.6}, "r²SCAN against r²SCAN+rVV10": {"on_each_member's_sign": {"agree": 2, "disagree": 0}, "on_each_pair's_order": {"agree": 1, "disagree": 0}, "mean_difference": -0.005, "mean_absolute_difference_as_percent_of_the_mean_size": 2.0, "mean_absolute_difference_in_changes_between_members_as_percent_of_their_mean_size": 81.8}}}, {"quantity": "the polar phase's d33 with its plane clamped, in pm/V", "methods_and_checks": ["DFT, for one domain at 0 K, from structures that the learned potential PET-MAD proposed. Each functional has its own relaxations. Signs are for an axis along the polarisation, as counted from the fluorite structure. This quantity wasn't checked against measurements in HfO2 or ZrO2."], "members": [{"member": "n = 0 (Hf16Zr16O64)", "r²SCAN+rVV10": -6.04, "r²SCAN": -5.87, "PBEsol": -6.06, "LDA": -6.19}, {"member": "n = 2 (Hf15Zr15Ti2O64)", "note": "Its own record lists a doubt. The polar phase's softest strain has a modulus of 56 GPa in r²SCAN+rVV10, 38 GPa in r²SCAN, 53 GPa in PBEsol and 63 GPa in LDA, so the constants d that involve it are uncertain.", "r²SCAN+rVV10": -6.42, "r²SCAN": -6.71, "PBEsol": -6.4, "LDA": -7.3}, {"member": "n = 4 (Hf14Zr14Ti4O64)", "note": "Its own record lists a doubt. The polar phase's softest strain has a modulus of 34 GPa in r²SCAN+rVV10, 33 GPa in PBEsol and 57 GPa in LDA, so the constants d that involve it are uncertain.", "r²SCAN+rVV10": -10.87, "PBEsol": -9.11, "LDA": -7.89}], "agreement": {"margin": 0.05, "all methods": {"on_each_member's_sign": {"agree": 3, "disagree": 0}, "on_each_pair's_order": {"agree": 3, "disagree": 0}}, "PBEsol against r²SCAN+rVV10": {"on_each_member's_sign": {"agree": 3, "disagree": 0}, "on_each_pair's_order": {"agree": 3, "disagree": 0}, "mean_difference": 0.587, "mean_absolute_difference_as_percent_of_the_mean_size": 7.7, "mean_absolute_difference_in_changes_between_members_as_percent_of_their_mean_size": 36.9}, "LDA against r²SCAN+rVV10": {"on_each_member's_sign": {"agree": 3, "disagree": 0}, "on_each_pair's_order": {"agree": 3, "disagree": 0}, "mean_difference": 0.65, "mean_absolute_difference_as_percent_of_the_mean_size": 17.2, "mean_absolute_difference_in_changes_between_members_as_percent_of_their_mean_size": 79.9}, "r²SCAN against r²SCAN+rVV10": {"on_each_member's_sign": {"agree": 2, "disagree": 0}, "on_each_pair's_order": {"agree": 1, "disagree": 0}, "mean_difference": -0.06, "mean_absolute_difference_as_percent_of_the_mean_size": 3.7, "mean_absolute_difference_in_changes_between_members_as_percent_of_their_mean_size": 121.1}}}, {"quantity": "the monoclinic phase's static permittivity normal to the film, with its long axis (when stress-free) in the film's plane and its twofold axis in the film's plane", "methods_and_checks": ["DFT, for one domain at 0 K, from structures that the learned potential PET-MAD proposed. Each functional has its own relaxations. Against measurements, the static permittivity of stress-free cells in r²SCAN+rVV10 had errors of −31 to +145% (8 values) in HfO2 and its alloys and −11 to +27% (6 values) in ZrO2 and its alloys."], "members": [{"member": "n = 0 (Hf16Zr16O64)", "r²SCAN+rVV10": 20.9, "r²SCAN": 21.4, "PBEsol": 22.1, "LDA": 21.0}, {"member": "n = 2 (Hf15Zr15Ti2O64)", "r²SCAN+rVV10": 22.9, "r²SCAN": 23.6, "PBEsol": 23.9, "LDA": 22.5}, {"member": "n = 4 (Hf14Zr14Ti4O64)", "r²SCAN+rVV10": 24.4, "r²SCAN": 25.2, "PBEsol": 25.2, "LDA": 23.7}], "agreement": {"margin": 0.2, "all methods": {"on_each_member's_sign": {"agree": 3, "disagree": 0}, "on_each_pair's_order": {"agree": 3, "disagree": 0}}, "r²SCAN against r²SCAN+rVV10": {"on_each_member's_sign": {"agree": 3, "disagree": 0}, "on_each_pair's_order": {"agree": 3, "disagree": 0}, "mean_difference": 0.667, "mean_absolute_difference_as_percent_of_the_mean_size": 2.9, "mean_absolute_difference_in_changes_between_members_as_percent_of_their_mean_size": 8.6}, "PBEsol against r²SCAN+rVV10": {"on_each_member's_sign": {"agree": 3, "disagree": 0}, "on_each_pair's_order": {"agree": 3, "disagree": 0}, "mean_difference": 1.0, "mean_absolute_difference_as_percent_of_the_mean_size": 4.4, "mean_absolute_difference_in_changes_between_members_as_percent_of_their_mean_size": 11.4}, "LDA against r²SCAN+rVV10": {"on_each_member's_sign": {"agree": 3, "disagree": 0}, "on_each_pair's_order": {"agree": 3, "disagree": 0}, "mean_difference": -0.333, "mean_absolute_difference_as_percent_of_the_mean_size": 1.8, "mean_absolute_difference_in_changes_between_members_as_percent_of_their_mean_size": 22.9}}}]}